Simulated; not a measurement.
{"formula": "Nb3PtN", "space_group": "Cmcm", "property": "optical response and colour of a metal", "method": {"name": "r²SCAN", "program": "dft", "known_error": "In our tests on 21 metals, its reflectance near 633 nm missed the measured one by 4 percentage points in the median, but by 19 to 28 in copper, TiN and AuAl₂, and in an earlier test by 38 in VN."}, "notes": ["The spectrum is that of independent particles, without local fields or spin–orbit coupling. The free electrons' damping isn't calculated, but taken as 0.1 eV. The transitions between bands are smeared by 0.1 eV, and their lifetimes, which would smooth peaks and dips, are left out.", "A reflectance is a flat surface's at normal incidence, and the colour is that of its mirror reflection in daylight. They and ε are means over polarisations. The film is free-standing and has that mean ε, and the sunlight is AM1.5G. The sphere is far smaller than the wavelength, and a value for a range is a mean over photon energy.", "The lowest plasmon is taken as the first energy at which ε₁ rises through zero with an ε₂ under 2, or under 5 if that zero is sharp. The strongest peak of energy loss can lie far higher. Over 8 eV ε₁ often grazes zero, so the plasmon can be many eV wide, and another zero could have counted. Its energy hasn't been tested against measurement."], "structure": {"cell": {"a": 3.206, "b": 10.834, "c": 8.584}, "sites": [["Nb", "4c", 0, 0.0372, 0.25], ["Nb", "8f", 0, 0.3719, 0.044], ["Pt", "4c", 0, 0.7481, 0.25], ["N", "4a", 0, 0, 0]], "relaxed_in": "r²SCAN", "starting_structure": "a calculated one from the Alexandria database"}, "values": {"unscreened_plasma_energy_of_free_electrons_eV": 3.21, "least_unscreened_plasma_energy_over_polarisations_eV": 2.77, "polarisation_of_plasmon_and_onset": "along a", "lowest_plasmon_eV": 15.42, "interband_onset_eV": null, "reflectance_percent": {"450 nm": 55, "550 nm": 60, "633 nm": 60, "650 nm": 60}, "permittivity_at_633_nm": {"ε1": 0.64, "ε2": 31}, "interband_ε2": {"0.5 eV": 96, "0.75 eV": 56, "1 eV": 47, "1.25 eV": 43, "1.5 eV": 34, "2 eV": 30, "3 eV": 17, "5 eV": 12}, "colour_CIELAB": {"L*": 82, "a*": -2, "b*": 4, "C*": 4}, "sunlight_absorbed_by_an_opaque_piece_percent": 38, "daylight_through_a_10_nm_film_percent": 16, "width_of_hyperbolic_range_eV": 0.0, "absorption_of_a_small_sphere_in_water_um2_per_um3": {"400 to 700 nm": 12, "700 to 1350 nm": 3.8}, "mean_interband_ε2_from_800_to_2500_nm": 51}, "ground_state": {"method": "r²SCAN", "program": "dft", "energy_above_hull_meV_per_atom": 74, "magnetic_order": "none"}, "notes_on_the_results": {"notes": ["The free electrons' plasma energy is 3.21 eV (3.7 along a, 3.1 along b and 2.8 along c). The plasmon is given for light polarised along a, where the crystal conducts best. That polarisation's ε₁ first rises through zero at 1.65 eV, but with an ε₂ of 28 that is too damped to count as a plasmon. The lowest zero that is sharp, or has little loss, is the plasmon at 15.42 eV.", "For light polarised along a, the ε₂ of the transitions between bands is already over 1 at 0.3 eV, the lowest energy that is looked at, so no onset is given. A clear window, in which it stays under 1 just above the plasmon, is looked for only where the plasmon lies under 5 eV.", "At 633 nm, by axis, ε is 3.0 + 32i along a, −1.8 + 31i along b and 0.70 + 30i along c.", "The absorption of a small sphere of it in water has no strong, clear peak between 0.5 and 5 eV, but rises to 45 μm² per μm³ by 5 eV. The sphere's plasmon needs ε₁ near −3.5 and a small ε₂.", "From 2.97 eV to 5.00 eV, ε₁ is negative for one polarisation and positive for another, and that is the widest of several such stretches. But to count as hyperbolic it has to be larger in size than ε₂ in both, and no such range is 0.05 eV wide. Within that stretch it comes nearest at 3.52 eV, where ε is −2.7 + 15i along a, −1.5 + 13i along b and 2.3 + 14i along c."]}, "run_times": {"this_property": ["r²SCAN single point with independent-particle optics (10 atoms, 432 k-points, 216-point k-mesh for the optics, 150 bands, k·p interpolation between the k-points): 1.7 min on 4 vCPUs (Intel Xeon)."]}}